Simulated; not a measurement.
{"formula": "BaAs2O6", "space_group": "C2/c", "property": "Raman spectrum", "method": {"name": "harmonic modes at Γ, from force constants, Born charges and Raman tensors by perturbation theory in r²SCAN, with Placzek's formula for a powder's areas at 532 nm and 300 K, off resonance", "program": "The DFT code, with our own scripts for the modes, their symmetries and their areas", "known_error": "In our tests on 40 insulators, half of 110 measured Raman lines were met within 1.4%, and nine in ten within 7%; the line of largest area was the one that is measured strongest in 8 of 10 crystals (whose spectra we took from memory), and no efficiency was set against a measured one."}, "notes": ["Strongest means of largest area. Widths aren't calculated, and a narrow line may stand taller.", "Only a few kinds of bond are examined in naming a mode's motion, so it may also stretch others.", "The remaining notes are on the crystal's structure and ground state.", "A real form can lie above another if it is made at high pressure or temperature. DFT can also misrank two forms, as r²SCAN puts rutile above anatase, and hcp Co above bcc.", "The gap in r²SCAN is typically 20 to 30% too narrow, by our tests."], "caution": "Some of these results are doubtful; see the notes after them.", "values": {"lines_allowed_by_symmetry": 27, "strongest_line_cm-1": 882, "strongest_line_percent_of_area": 21, "strongest_line_efficiency_1e-9_per_cm_per_sr": 120, "total_efficiency_1e-9_per_cm_per_sr": 580, "lines": [{"frequency_cm-1": 67, "symmetry": "Bg", "area_percent_of_strongest": 33, "kinetic_energy_and_motion": "Ba 45%, As 37%, O 18%"}, {"frequency_cm-1": 78, "symmetry": "Bg", "area_percent_of_strongest": "<1", "kinetic_energy_and_motion": "Ba 96%"}, {"frequency_cm-1": 104, "symmetry": "Ag", "area_percent_of_strongest": 25, "kinetic_energy_and_motion": "Ba 88%"}, {"frequency_cm-1": 116, "symmetry": "Bg", "area_percent_of_strongest": 17, "kinetic_energy_and_motion": "Ba 54%, As 28%, O 18%"}, {"frequency_cm-1": 158, "symmetry": "Bg", "area_percent_of_strongest": 6, "kinetic_energy_and_motion": "As 57%, O 42%"}, {"frequency_cm-1": 179, "symmetry": "Ag", "area_percent_of_strongest": 42, "kinetic_energy_and_motion": "As 50%, O 40%"}, {"frequency_cm-1": 204, "symmetry": "Bg", "area_percent_of_strongest": 1, "kinetic_energy_and_motion": "As 65%, O 33%"}, {"frequency_cm-1": 217, "symmetry": "Bg", "area_percent_of_strongest": 4, "kinetic_energy_and_motion": "O 61%, As 38%"}, {"frequency_cm-1": 218, "symmetry": "Ag", "area_percent_of_strongest": 8, "kinetic_energy_and_motion": "O 93%"}, {"frequency_cm-1": 270, "symmetry": "Bg", "area_percent_of_strongest": 9, "kinetic_energy_and_motion": "O 92%"}, {"frequency_cm-1": 302, "symmetry": "Ag", "area_percent_of_strongest": 13, "kinetic_energy_and_motion": "O 100%"}, {"frequency_cm-1": 329, "symmetry": "Bg", "area_percent_of_strongest": 5, "kinetic_energy_and_motion": "O 92%"}, {"frequency_cm-1": 334, "symmetry": "Ag", "area_percent_of_strongest": 20, "kinetic_energy_and_motion": "O 62%, As 37%"}, {"frequency_cm-1": 350, "symmetry": "Ag", "area_percent_of_strongest": 7, "kinetic_energy_and_motion": "O 95%"}, {"frequency_cm-1": 384, "symmetry": "Bg", "area_percent_of_strongest": 4, "kinetic_energy_and_motion": "O 74%, As 26%"}, {"frequency_cm-1": 406, "symmetry": "Ag", "area_percent_of_strongest": 17, "kinetic_energy_and_motion": "As 64%, O 36%"}, {"frequency_cm-1": 437, "symmetry": "Bg", "area_percent_of_strongest": "<1", "kinetic_energy_and_motion": "As 76%, O 23%"}, {"frequency_cm-1": 498, "symmetry": "Bg", "area_percent_of_strongest": 7, "kinetic_energy_and_motion": "O 94%; stretches As–O"}, {"frequency_cm-1": 505, "symmetry": "Ag", "area_percent_of_strongest": 2, "kinetic_energy_and_motion": "O 99%; stretches As–O"}, {"frequency_cm-1": 599, "symmetry": "Bg", "area_percent_of_strongest": "<1", "kinetic_energy_and_motion": "O 91%; stretches As–O"}, {"frequency_cm-1": 639, "symmetry": "Ag", "area_percent_of_strongest": 19, "kinetic_energy_and_motion": "O 91%; stretches As–O"}, {"frequency_cm-1": 674, "symmetry": "Bg", "area_percent_of_strongest": 2, "kinetic_energy_and_motion": "O 85%, As 15%; stretches As–O"}, {"frequency_cm-1": 724, "symmetry": "Ag", "area_percent_of_strongest": 85, "kinetic_energy_and_motion": "O 99%; stretches As–O"}, {"frequency_cm-1": 740, "symmetry": "Bg", "area_percent_of_strongest": 3, "kinetic_energy_and_motion": "O 98%; stretches As–O"}, {"frequency_cm-1": 769, "symmetry": "Ag", "area_percent_of_strongest": 29, "kinetic_energy_and_motion": "O 94%; stretches As–O"}, {"frequency_cm-1": 882, "symmetry": "Ag", "area_percent_of_strongest": 100, "kinetic_energy_and_motion": "O 89%; stretches As–O"}, {"frequency_cm-1": 925, "symmetry": "Bg", "area_percent_of_strongest": 10, "kinetic_energy_and_motion": "O 77%, As 23%; stretches As–O"}], "optical_modes_by_where_symmetry_allows_them": {"Raman": "12Ag + 15Bg", "infrared": "11Au + 13Bu"}, "mean_electronic_permittivity": 3.17}, "structure": {"cell": {"a": 7.358, "b": 17.848, "c": 4.991, "beta": 128.47}, "sites": [["Ba", "4e", 0, 0.1442, 0.25], ["As", "4e", 0, 0.5344, 0.25], ["As", "4e", 0, 0.6878, 0.25], ["O", "8f", 0.1443, 0.2678, 0.6459], ["O", "8f", 0.1776, 0.4695, 0.6059], ["O", "8f", 0.1834, 0.3844, 0.0374]], "relaxed_in": "r²SCAN", "starting_structure": "a calculated one from the Materials Project"}, "ground_state": {"method": "r²SCAN", "program": "dft", "energy_above_hull_meV_per_atom": 10, "magnetic_order": "none"}, "notes_on_the_results": {"notes": ["The line at 724 cm⁻¹ is 85% as strong as the strongest, so a small error could make them change places.", "In the vibration at 882 cm⁻¹, with the largest move of an atom taken as 0.1 Å, the first-order changes of length include −0.02 to +0.11 Å for As–O (1.65 to 1.89 Å long, and changing most at 1.65) and −0.06 to 0.00 Å for Ba–O (2.70 to 2.85 Å long, and changing most at 2.70).", "For the three strongest lines, the sites with at least 15% of the kinetic energy are: O1 (88%) in the Ag line at 882 cm⁻¹; O2 (92%) in the Ag line at 724 cm⁻¹; As2 (41%) and O1 (25%) in the Ag line at 179 cm⁻¹. An element's sites are numbered in the structure's order.", "A separate calculation of its harmonic spectrum, by frozen waves, found no imaginary mode at its own wavevectors.", "The remaining notes are on the crystal's structure and ground state.", "The crystal lies 10 meV per atom above another structure of this formula, one built by analogy with a form of SrAs₂O₆, in space group P6_3/mcm."]}, "run_times": {"this_property": ["r²SCAN DFPT Γ-point phonons, permittivity and Born charges with their ground state (18 atoms, 36 k-points, further k-points of its own for the field's response): 40 s on 16 vCPUs (AMD EPYC).", "r²SCAN DFPT Raman tensors and χ⁽²⁾ with their ground state (18 atoms, 12 k-points, 96-point k-mesh for the density and further k-points of its own for the field's response): 75 s on 16 vCPUs (AMD EPYC).", "Together these used 31 vCPU-minutes."]}}